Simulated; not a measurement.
{"formula": "ZrO2", "space_group": "Fm-3m", "property": "surface energy and band edges", "of": {"face": "(1 1 1)", "termination": "O, with Zr at 0.73 Å beneath it as cut"}, "method": {"name": "r²SCAN on a slab, with HSE06 for the band edges that are marked so", "program": "dft", "known_error": "In our tests on ten faces, ionisation energies were on average 0.4 eV off in HSE06 and 0.8 in r²SCAN, and up to 1.1 and 1.7 too low (MgO), and seven faces' affinities 0.3 and 0.4 eV off on average, and up to 0.9 and 1.2; the surface energy is untested."}, "notes": ["The cut breaks 17.8 Zr–O (2.20 Å) bonds per nm², for the two new faces together.", "The slab is bare and stoichiometric. A learned potential (PET-OMat) chose its cut and starting positions, from which r²SCAN relaxed it, with its middle held. A reconstruction may have been missed.", "The remaining notes are on the crystal's structure and ground state.", "A real form can lie above another if it is made at high pressure or temperature. DFT can also misrank two forms, as r²SCAN puts rutile above anatase, and hcp Co above bcc.", "The gap in r²SCAN is typically 20 to 30% too narrow, by our tests."], "values": {"surface_energy_J_per_m2": 1.06, "ionisation_energy_eV": 7.13, "electron_affinity_eV": 3.25, "ionisation_energy_hse06_eV": 7.82, "electron_affinity_hse06_eV": 2.84, "gap_at_face_eV": 3.89, "tensile_surface_stress_averaged_over_directions_N_per_m": 5.4, "outer_atoms_move_out_from_slab_middle_A": {"O": 0.01}}, "measured": ["Measured on ZrO2 (phase not stated): electron affinity 2.4 eV.", "Measured on ZrO2 (phase not stated): electron affinity 2.5 eV.", "Measured on ZrO2 (monoclinic, P21/c): mean surface energy 3.4 J/m² (surface enthalpy, anhydrous surface, averaged over facets, calorimetry on nanoparticles).", "Measured on ZrO2 (monoclinic, P21/c): mean surface energy 1.9 J/m² (surface enthalpy, derived from experimental data).", "Measured on ZrO2 (monoclinic, P21/c): mean surface energy 2.9 J/m² (surface enthalpy, hydrated surface, averaged over facets, calorimetry on nanoparticles)."], "structure": {"cell": {"a": 5.089}, "sites": [["Zr", "4a", 0, 0, 0], ["O", "8c", 0.25, 0.25, 0.25]], "relaxed_in": "r²SCAN", "starting_structure": "a measured one from the Crystallography Open Database", "slab": {"atoms": 21, "thickness_A": 20.6, "surface_cell": {"a": 3.6, "b": 3.6, "gamma": 120.0}}}, "ground_state": {"method": "r²SCAN", "program": "dft", "energy_above_hull_meV_per_atom": 56, "magnetic_order": "none"}, "notes_on_the_results": {"notes": ["The remaining notes are on the crystal's structure and ground state.", "The crystal lies 56 meV per atom above another structure of this formula, a measured one (COD 2300296) in space group P2_1/c."]}, "run_times": {"this_property": ["The learned potential PET-OMat, first guess at the structure, which DFT may not use (3 atoms): 13 s on 4 vCPUs (AMD EPYC).", "The learned potential PET-OMat, screening and relaxations of candidate slabs, 3 runs (at most 128 atoms): from 43 s (1 face) to 1.7 min (7 faces) on 16 vCPUs, summing to 3.4 min.", "r²SCAN relaxation in a fixed cell, 2 runs (25 k-points, cell with vacuum): 7 s (15 atoms, 4 steps) and 9 s (21 atoms, 2 steps) on 4 vCPUs (AMD EPYC).", "r²SCAN relaxation in a fixed cell, 6 runs (cell with vacuum): from 9 s (30 atoms, 10 k-points, 6 steps) to 48 s (90 atoms, 6 k-points, 7 steps) on 16 vCPUs (AMD EPYC), summing to 2.1 min.", "r²SCAN single point, 12 runs: from 4 s (3 atoms, 324 k-points) to 33 s (60 atoms, 4 k-points, cell with vacuum) on 4 vCPUs, summing to 2.6 min.", "r²SCAN single point, 4 runs (cell with vacuum): from 11 s (60 atoms, 9 k-points) to 28 s (90 atoms, 9 k-points) on 16 vCPUs (AMD EPYC), summing to 65 s.", "r²SCAN single point with band energies, 2 runs: 3 s (3 atoms, 6×6×6 k-mesh, bands at 1 k-point) and 14 s (21 atoms, 36 k-points, bands at 19 k-points, cell with vacuum) on 4 vCPUs (AMD EPYC).", "r²SCAN single point with band energies, 3 runs (cell with vacuum): from 25 s (45 atoms, 18 k-points, bands at 31 k-points) to 60 s (90 atoms, 9 k-points, bands at 17 k-points) on 16 vCPUs (AMD EPYC), summing to 1.9 min.", "HSE06 single point with band energies (3 atoms, 6×6×6 k-mesh, bands at 2 k-points): 5 s on 16 vCPUs (AMD EPYC).", "HSE06 single point, 4 runs (cell with vacuum): from 19 s (15 atoms, 16 k-points) to 17 min (60 atoms, 4 k-points) on 16 vCPUs (AMD EPYC), summing to 25 min.", "Together these used 9.1 vCPU-hours.", "These runs were for 4 cuts of its faces together."]}}